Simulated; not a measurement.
{"formula": "Sc6SbSe5", "space_group": "C2/m", "property": "Bader charges", "method": {"name": "r²SCAN, with Bader's analysis of the density", "program": "our DFT code", "known_error": "In our tests on over 100 crystals, our DFT code's and VASP's mean charges of an element differed by 0.01 e in the median, and by about 0.3 e at most, in perchlorates, where our DFT code's match a calculation with all the electrons."}, "notes": ["Sites are numbered by element in the order of the structure's list, and are given only where an element's atoms differ by 0.05 e or more.", "A Bader charge is not an oxidation state: in a salt it's usually smaller, and in an alloy it also counts how the atoms share the space.", "Our own script averages the atoms' charges, and gives any maximum of the density on a bond between two like atoms of a non-metal or metalloid to those atoms.", "Electrons between the atoms, as in an electride, count as an atom's unless the density has a maximum there.", "The values leave out spin–orbit coupling."], "values": {"mean_charges_e": {"Sc": 1.58, "Sb": -1.68, "Se": -1.56}, "charges_of_unlike_sites_e": {"Se1": -1.59, "Se2": -1.52, "Se3": -1.59}, "mean_basin_volumes_Å3": {"Sc": 11.7, "Sb": 35.8, "Se": 29.7}}, "structure": {"cell": {"a": 6.776, "b": 11.738, "c": 6.789, "beta": 109.53}, "sites": [["Sc", "4i", 0.2569, 0, 0.7422], ["Sc", "8j", 0.2417, 0.329, 0.7393], ["Sb", "2a", 0, 0, 0], ["Se", "2d", 0, 0.5, 0.5], ["Se", "4g", 0, 0.3326, 0], ["Se", "4h", 0, 0.1635, 0.5]], "relaxed_in": "r²SCAN", "starting_structure": "a calculated one from the Alexandria database"}, "ground_state": {"method": "r²SCAN", "program": "our DFT code", "energy_above_hull_meV_per_atom": 41, "magnetic_order": "none"}, "run_times": {"this_property": ["Our DFT code, r²SCAN single point with Bader charges (12 atoms, 360 k-points): 16 s on 16 vCPUs (AMD EPYC)."]}}